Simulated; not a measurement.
{"formula": "CaAu4Zn2Ga", "space_group": "R-3m", "property": "orbital make-up of the electronic states", "method": {"name": "r²SCAN, with Löwdin's projections of the states", "program": "our DFT code", "known_error": "In our tests on 61 crystals, our DFT code and VASP agreed within 0.05 eV on a centre and 1 point on a share nine times in ten, but another choice of orbitals often changes a share by 10 to 60% of itself, and typically moves a centre by 0.1 eV, or by 0.3 for an early metal's d and 0.7 for a metal's p."}, "notes": ["Our DFT code projects the states on free atoms' orbitals, made orthogonal by Löwdin's method, and our own script averages over energy, so counts and shares are approximate.", "A shell's centre is the mean energy of the middle 80% of its filled states, over all its element's atoms, and its marks are the means around their 10% and 90% points. Its count includes its share of the bonds, so a formally empty shell has one too.", "In our tests against measurement (in arXiv:1505.05245 and arXiv:2007.11150), r²SCAN put the d states of Zn and Cd 1.6 to 3.2 eV too high.", "Energies are from the Fermi level, and states are counted down to −12 eV, or −17 for Zn 3d, Ga 4s and Ga 4p. A shell may have gaps between its marks, so its centre is a mean and needn't be a level. Weight in a distant band can pull a mark far out, and the centre too.", "Densities of states are of both spins, and are converged to about 5%, except beside narrow peaks and in dips. Those at the Fermi level are averaged over about 0.1 eV, so beside a steep edge they take in its tail.", "The empty d shell of Ca is projected on for the shares, and not for the counts.", "The d shell of Ca is wide enough to take in part of the neighbours' states, so its weight at the Fermi level can be too high.", "These states are calculated without spin–orbit coupling, which would split Au 5d."], "caution": "Some of these results are doubtful; see the notes after them.", "structure": {"cell": {"a": 4.418, "c": 26.515}, "sites": [["Ca", "3a", 0, 0, 0], ["Au", "6c", 0, 0, 0.1309], ["Au", "6c", 0, 0, 0.4001], ["Zn", "6c", 0, 0, 0.2505], ["Ga", "3b", 0, 0, 0.5]], "relaxed_in": "r²SCAN", "starting_structure": "a calculated one from the Alexandria database"}, "values": {"filled_shells": {"Au 5d": {"electrons_per_atom": 9.7, "centre_eV": -4.91, "lower_mark_eV": -6.5, "upper_mark_eV": -3.6}, "Zn 3d": {"electrons_per_atom": 10.0, "centre_eV": -7.65, "lower_mark_eV": -7.9, "upper_mark_eV": -6.7}, "Ga 4s": {"electrons_per_atom": 1.5, "centre_eV": -6.72, "lower_mark_eV": -9.9, "upper_mark_eV": -1.2}, "Ga 4p": {"electrons_per_atom": 2.7, "centre_eV": -4.31, "lower_mark_eV": -7.8, "upper_mark_eV": -0.5}}, "states_at_the_fermi_level_per_eV_per_atom": 0.34, "mean_states_per_eV_per_atom_in_ranges_from_the_fermi_level": {"−1.5 to 0 eV": 0.31, "−0.3 to 0 eV": 0.34, "0 to 0.3 eV": 0.32, "0 to 1.5 eV": 0.33}, "shares_at_the_fermi_level_percent": {"Ga 4p": 18, "Ca 3d": 17, "Au 5d": 12, "Ga 4s": 4, "Zn 3d": 1, "the rest": 48}, "states_at_the_fermi_level_per_eV_per_atom_of_its_element": {"Ca 3d": 0.44, "Au 5d": 0.083, "Zn 3d": 0.007, "Ga 4s": 0.12, "Ga 4p": 0.48}}, "ground_state": {"method": "r²SCAN", "program": "our DFT code", "energy_above_hull_meV_per_atom": 101, "magnetic_order": "none"}, "notes_on_the_results": {"notes": ["Within 1.5 eV of the Fermi level the density of states, per eV and atom and averaged over about 0.1 eV, is highest (0.39) at +1.20 eV. Within 1.5 eV of the Fermi level it is lowest (0.29) at −1.10 eV.", "The rest of the states lies in shells that aren't named, such as most elements' outer s, or in no orbital, as between the atoms. At the Fermi level it is so large that the named shells are a poor description. Most metals' empty p shells aren't projected on, so their neighbours' counts and shares take in part of that weight."]}, "run_times": {"this_property": ["Our DFT code, r²SCAN single point with density of states, 2 runs (8 atoms, 9×9×9 k-mesh, 17×17×17 k-mesh for the density of states): 18 to 32 s each on 16 vCPUs (AMD EPYC).", "Of these, the runs added for the analysis of the shells (methods run: r²SCAN) used 4.8 vCPU-minutes.", "Of these, the runs added for the analysis of the Fermi level (methods run: r²SCAN) used 8.5 vCPU-minutes.", "A calculation may also rest on runs that weren't added for it."]}}